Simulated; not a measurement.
{"formula": "LiBiZnF6", "space_group": "P-31c", "property": "electric field gradients and quadrupole couplings", "method": {"name": "r²SCAN", "program": "dft", "known_error": "In our tests on 74 crystals, 83 quadrupole couplings of various elements lay typically 10% from the measured ones, and within 25% four times in five, though small ones can be far off."}, "notes": ["The gradients are for atoms at rest. Vzz is the tensor's principal value of largest size. A coupling is the size of eQVzz/h, for the isotope's tabulated quadrupole moment Q (Stone, IAEA, INDC(NDS)-0833, 2021, and for Bi arXiv:2503.19488). The gradients are calculated with harder PAW data than usual, which can change the gradients at elements other than Bi by about a tenth.", "Spin–orbit coupling is left out, which can move the gradients at and beside Bi. In our tests it moved some heavy elements' by next to nothing, and Bi's in Bi₂Se₃ by over half.", "The remaining notes are on the crystal's structure and ground state.", "Without spin–orbit coupling, the gap in r²SCAN of a compound of Pb, Bi or Po can be far wider than the real one, as it is in PbTe and Bi₂Te₃.", "With spin–orbit coupling a gap in r²SCAN is usually too narrow, so it needn't be nearer the real one than the gap without."], "structure": {"cell": {"a": 5.184, "c": 9.937}, "sites": [["Li", "2c", "1/3", "2/3", 0.25], ["Bi", "2b", 0, 0, 0], ["Zn", "2d", "2/3", "1/3", 0.25], ["F", "12i", -0.0009, 0.3535, 0.6371]], "relaxed_in": "r²SCAN", "starting_structure": "a calculated one from the Alexandria database"}, "values": {"sites": {"Li": {"Vzz_1e21_V_per_m2": -0.024, "asymmetry": 0.0, "isotope": "7Li", "quadrupole_coupling_size_MHz": 0.024, "highest_NQR_line_MHz": 0.012}, "Bi": {"Vzz_1e21_V_per_m2": -5.68, "asymmetry": 0.0, "Vzz_axis": "along c", "isotope": "209Bi", "quadrupole_coupling_size_MHz": 57.9, "highest_NQR_line_MHz": 9.65}, "Zn": {"Vzz_1e21_V_per_m2": 0.6, "asymmetry": 0.0, "isotope": "67Zn", "quadrupole_coupling_size_MHz": 1.78, "highest_NQR_line_MHz": 0.534}, "F": {"Vzz_1e21_V_per_m2": 6.87, "asymmetry": 0.62}}}, "ground_state": {"method": "r²SCAN", "program": "dft", "energy_above_hull_meV_per_atom": 21, "magnetic_order": "none"}, "notes_on_the_results": {"notes": ["By Löwdin's projections, Bi's p orbital along the axis of Vzz holds 0.41 electrons, and the two across it 0.39 each on average. These counts move charge from anions to cations, so they compare only between sites with like neighbours, and to about 0.03 electron. In our tests an imbalance of under 0.2 electron followed the gradient poorly."]}, "run_times": {"this_property": ["r²SCAN single point with electric field gradients (18 atoms, 196 k-points, 800 eV cutoff): 39 s on 4 vCPUs (Intel Xeon).", "r²SCAN single point (18 atoms, 196 k-points): 26 s on 4 vCPUs (Intel Xeon).", "Together these used 4.3 vCPU-minutes."]}}